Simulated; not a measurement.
{"formula": "MgAg3Au2", "space_group": "R32", "property": "Mössbauer parameters", "of": {"nucleus": "197Au"}, "method": {"name": "r²SCAN", "program": "dft", "known_error": "Those of linear gold(I) were 11 to 38% too small, and those of square-planar gold(III) up to 1.9 mm/s off, most of all where the measured one is near zero."}, "notes": ["Spin–orbit coupling is left out, which can move the gradients at and beside Au. In our tests it moved some heavy elements' by next to nothing, and Bi's in Bi₂Se₃ by over half."], "caution": "Some of these results are doubtful; see the notes after them.", "values": {"sites": {"Au": {"isomer_shift_mm_per_s": null, "quadrupole_splitting_mm_per_s": 0.04}}}, "structure": {"cell": {"a": 4.998, "c": 14.457}, "sites": [["Mg", "3a", 0, 0, 0], ["Ag", "9e", 0.6692, 0, 0.5], ["Au", "6c", 0, 0, 0.3316]], "relaxed_in": "r²SCAN", "starting_structure": "a calculated one, made by putting other elements into a structure from the Materials Project or the Crystallography Open Database and relaxing it with the learned potential PET-OMat"}, "ground_state": {"method": "r²SCAN", "program": "dft", "energy_above_hull_meV_per_atom": 34, "magnetic_order": "none"}, "notes_on_the_results": {"notes": ["The parameters are for atoms at rest. Velocities are for the γ ray of 77.3 keV. The splitting has the sign of eQVzz, for the ground level's tabulated quadrupole moment Q of +547 mb (Stone, IAEA, INDC(NDS)-0833, 2021).", "At Au the isomer shift comes out as +1.82 mm/s.", "At Au, a coarser mesh of k-points changes the quadrupole splitting by 0.04 mm/s.", "So its gradient, in 10²¹ V/m², isn't given as a value: Vzz = +0.40 along c and η = 0.", "By Löwdin's projections in the DFT code, Au's d orbitals hold 9.81 electrons, and dxy + dx²−y² − (dxz + dyz)/2 − dz² is 0.00, with z along the axis of Vzz. These counts move charge from anions to cations, so they compare only between sites with like neighbours, and to about 0.03 electron. A positive imbalance makes Vzz more positive, but uneven p orbitals, which aren't counted, often outweigh it.", "The isomer shift is against a source in Pt, from the density at the nucleus by a straight line that is fitted to the measured shifts of 12 sites. It misses those by nearly a fifth of their range, so the shift isn't given as a value."]}, "run_times": {"this_property": ["r²SCAN single point with electric field gradients (6 atoms, 17×17×17 k-mesh): 2.3 min on 4 vCPUs (Intel Xeon).", "r²SCAN single point with electric field gradients on a coarser k-mesh as a check (6 atoms, 2,000 k-points): 2.1 min on 4 vCPUs (Intel Xeon).", "r²SCAN single point (6 atoms, 800 k-points): 31 s on 4 vCPUs (Intel Xeon).", "Together these used 20 vCPU-minutes."]}}